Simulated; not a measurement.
{"formula": "Lu15ScO24", "space_group": "C2", "property": "second-order optical susceptibility", "method": {"name": "r²SCAN perturbation theory to third order, for the electrons at low frequency with the ions held", "program": "The DFT code, with our own scripts for the figures over directions", "known_error": "In our tests on 17 crystals with gaps over 1.5 eV in r²SCAN, a main entry was typically 15% from the one measured with infrared light and at worst 3 times it, in NaNO₂, and small entries were far rougher."}, "notes": ["The response has local fields but no excitons, and keeps r²SCAN's own gap, which is about 4.2 eV on its k-mesh, though a mesh can miss the band edges.", "d is half of χ⁽²⁾, in Voigt's notation with x along a, y along b and z normal to both. Symmetry, and Kleinman's at low frequency, gives the entries that aren't listed, and all change sign in the inverted crystal.", "A powder's d is Kurtz and Perry's root mean square over orientations, which ignores phase matching. The largest d is a size, without its sign.", "Miller's ratio is the powder's d over the cube of the mean linear susceptibility.", "The remaining notes are on the crystal's structure and ground state.", "The gap in r²SCAN is typically 20 to 30% too narrow, by our tests."], "values": {"powder_d_pm_per_V": 0.18, "largest_d_with_pump_and_harmonic_polarised_alike_pm_per_V": 0.29, "light_polarised_for_that_d": "along b", "d_pm_per_V": {"d22": -0.29, "d23": 0.21, "d16": -0.09, "d14": 0.05}, "refractive_indices_for_light_polarised": {"at θ = 20° from z and φ = 0° from x": 1.974, "along b": 1.975, "at θ = 70° from z and φ = 180° from x": 1.977}, "miller_ratio_pm_per_V": 0.007}, "structure": {"cell": {"a": 14.585, "b": 10.322, "c": 10.327, "beta": 134.9}, "sites": [["Lu", "2a", 0, -0.0006, 0], ["Lu", "2a", 0, 0.5, 0], ["Lu", "2b", 0, 0.0658, 0.5], ["Lu", "4c", 0.0004, 0.7814, 0.7491], ["Lu", "4c", 0.0014, 0.2846, 0.75], ["Lu", "4c", 0.2157, 0.5337, 0.4672], ["Lu", "4c", 0.2178, 0.0324, 0.9685], ["Lu", "4c", 0.2488, 0.2844, 0.7155], ["Lu", "4c", 0.249, 0.7815, 0.781], ["Sc", "2b", 0, 0.5666, 0.5], ["O", "4c", 0.0938, 0.4173, 0.4893], ["O", "4c", 0.0978, 0.1533, 0.9892], ["O", "4c", 0.0979, 0.6531, 0.2063], ["O", "4c", 0.0978, 0.9123, 0.706], ["O", "4c", 0.1269, 0.6364, 0.7748], ["O", "4c", 0.1298, 0.1429, 0.4767], ["O", "4c", 0.1302, 0.4245, 0.9788], ["O", "4c", 0.1303, 0.9246, 0.2834], ["O", "4c", 0.1376, 0.6837, 0.5202], ["O", "4c", 0.1416, 0.8794, 0.0211], ["O", "4c", 0.1427, 0.1847, 0.7629], ["O", "4c", 0.1426, 0.3797, 0.2645]], "relaxed_in": "r²SCAN", "starting_structure": "a guess, made by putting other elements into another crystal's structure, and relaxing or resizing it with learned potentials"}, "ground_state": {"method": "r²SCAN", "program": "dft", "energy_above_hull_meV_per_atom": 4, "magnetic_order": "none"}, "run_times": {"this_property": ["r²SCAN DFPT Raman tensors and χ⁽²⁾ with their ground state (40 atoms, 2×2×2 k-mesh, 18-point k-mesh for the density and further k-points of its own for the field's response): 20 min on 16 vCPUs (Intel Xeon)."]}}